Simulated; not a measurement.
{"formula": "HgCdTe2", "space_group": "P-4m2", "property": "point defect", "of": {"defect": "Hg on Cd's site"}, "method": {"name": "DD-RSH-CAM supercell at one k-point, with the atoms held where r²SCAN+rVV10 left them after a search in PBEsol, and corrected for its size", "program": "VASP 6.6.1, with our DFT code for the band gap and the permittivities, and pydefect 0.10.1 for the correction", "known_error": "This sort of defect wasn't checked systematically, but donors' levels deeper than 0.1 eV were 0.4 eV from measured ones on average, and anion vacancies' 0.2 eV."}, "notes": ["An electron that might trap itself beside it wasn't sought. Only the nearest neighbours are listed, so longer bonds may be left out.", "The remaining notes are on the crystal's structure and ground state.", "The ground state's two gaps alone don't show whether spin–orbit coupling has inverted the bands.", "With spin–orbit coupling a gap in r²SCAN+rVV10 is usually too narrow, unless the bands are inverted, so it needn't be nearer the real one than the gap without."], "caution": "Some of these results are doubtful; see the notes after them.", "values": {"host_band_gap_eV": 0.96, "stable_charges": [0], "transition_levels": []}, "structure": {"cell": {"a": 4.615, "c": 6.511}, "sites": [["Hg", "1a", 0, 0, 0], ["Cd", "1c", 0.5, 0.5, 0.5], ["Te", "2g", 0, 0.5, 0.2511]], "relaxed_in": "r²SCAN+rVV10", "starting_structure": "an ordered model of a disordered alloy, made by putting other elements into a structure from the Materials Project or the Crystallography Open Database and relaxing it with the learned potential PET-OMat"}, "ground_state": {"method": "r²SCAN+rVV10", "program": "our DFT code", "energy_above_hull_meV_per_atom": 5, "magnetic_order": "none"}, "notes_on_the_results": {"notes": ["Charges from +2 to −2 were calculated, in a supercell of 48 atoms whose images lie 12.2 Å apart. There, at one mean-value k-point, away from Γ, VASP relaxed 14 defect structures with PBEsol, and then, with r²SCAN+rVV10, the best at each charge that the defect held. A relaxation stops, often at its first step in the second functional, once it is predicted to gain under 4 meV more in the first or 8 meV in the second, and that gain is counted. One that runs out of steps may have up to 50 meV left. The size correction (after Kumagai and Oba) uses a static permittivity of 15.3 to 17.5 by axis. Across a direct gap of only 0.34 eV that permittivity may be too large, and so the correction too small.", "VASP then ran DD-RSH-CAM on two of the defect's structures and on the perfect cell, with the atoms held. Those are the states that were stable in r²SCAN or might become so, and the hybrid hasn't tested any other charge. The valence-band top is the perfect cell's highest level, moved by r²SCAN's step from its k-point to the true top, and the gap of 1.0 eV is DD-RSH-CAM's by our DFT code. These values leave out spin–orbit coupling, which narrows the ground state's gap by 0.24 eV. DD-RSH-CAM's share of exact exchange falls from 100% at short range to 9% at long range, which is the inverse of the crystal's electronic permittivity, and is half way between at 0.4 Å.", "The defect is neutral at every Fermi level, with no level found in the gap. No positive state was found to be stable in the gap (though the crossing (+2/0) lies only 0.28 eV inside the valence band). No negative state was found to be stable in the gap.", "Counting from the valence-band top, the study from r²SCAN+rVV10's energies, in HSE06's gap of 0.7 eV, has no level in the gap.", "At a charge of 0, it has 4 Te at 2.82 Å, where Cd had 4 Te at 2.82 Å.", "Another form of this crystal is 1 meV per atom lower, so this one may be unstable to a distortion that this supercell can't hold.", "The remaining notes are on the crystal's structure and ground state.", "In r²SCAN+rVV10, a gap as narrow as this crystal's is often half the real one, or less."]}, "run_times": {"this_property": ["Our DFT code, r²SCAN DFPT permittivity and Born charges with their ground state (4 atoms, 256 k-points, 1,372-point k-mesh for the density and further k-points of its own for the field's response): 79 s on 4 vCPUs (AMD EPYC).", "Our DFT code, RPA@r²SCAN dielectric matrix at one q-point with its ground state (4 atoms, 4 k-points, 1,245 empty bands, 150 eV screening cutoff): 13 s on 16 vCPUs (AMD EPYC).", "Our DFT code, DD-RSH-CAM single point (4 atoms, 108 k-points): 35 s on 16 vCPUs (AMD EPYC).", "Our DFT code, r²SCAN single point, 2 runs (4 atoms): 6 s (64 k-points) and 9 s (256 k-points) on 4 vCPUs (AMD EPYC).", "Our DFT code, r²SCAN single point with band energies, 4 runs (4 atoms): from 7 s (150 k-points, bands at 3 k-points) to 12 s (150 k-points, bands at 90 k-points) on 4 vCPUs (AMD EPYC), summing to 34 s.", "Our DFT code, HSE06 single point (4 atoms, 108 k-points): 16 s on 16 vCPUs (AMD EPYC).", "Our DFT code, r²SCAN DFPT Γ-point phonons, permittivity and Born charges with their ground state (4 atoms, 256 k-points, 1,372-point k-mesh for the density and further k-points of its own for the field's response): 25 s on 16 vCPUs (AMD EPYC).", "pydefect, finite-size charge corrections, 14 runs: 2 to 3 s each on 4 vCPUs (AMD EPYC), summing to 29 s.", "Its runs, timed or not, include those on the perfect crystal, and the semilocal search for the defect's structures."]}}